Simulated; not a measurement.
{"material": "amorphous SiO₂/largely crystalline HfO₂ with an oxide layer of 50% Na and 50% Tc, at 10.9×10¹⁴ cations/cm²", "family": "thinner and thicker dipole layers between amorphous silica and largely crystalline hafnia", "design": {"dopant": "Na", "codopant": "Tc", "share": 50, "cations": 12}, "added_cations_1e14_per_cm2": {"Na": 5.44, "Tc": 5.44}, "method": "Learned potentials made this structure. NEP89 quenched the two films, and PET-MAD relaxed them, and then, with every mass set to 25 u, melted the middle of the stack at 5000 K, held it at 3200 K for 4.5 ps, cooled it to 1400 K in 9 ps and then to 100 K, and relaxed it. r²SCAN at 500 eV (PAW, Γ point, dipole correction) then relaxed it for up to 12 steps, towards 0.12 eV/Å. Atoms tagged 0 stayed where the potentials put them, and those tagged 2 moved as one body. The undoped stacks' and crystalline oxides' values were calculated beforehand in the DFT code, with the same PAW files. A threshold shift is the vacuum step of a blank, which is the same stack with a layer of HfO₂, less this stack's. In trials with Tc alone, at eight cations a cell, no chain of bonds joined the silica to the hafnia in 8 of 11 cells. The shift of such a cell is that of two separate faces with the oxide between them, and not of a bonded gate stack. The blank's layer has as many cations as this one. What HSE06 adds to the blank is taken from a blank with eight. No cell was tested for whether bonds still join the silica to the hafnia.", "check_against_measurements": "At this dose the method failed its check. With La, Al and Y, mean shifts from the blank were 0.37 V off, where predicting no shift gives 0.29, though the three came out in the measured order. From the stack with no layer, which wasn't the check's zero, they were 0.20 V off. The measured values were interpolated or scaled from other doses, and the other elements and quantities are unchecked at this one. No measured shift was compared for Na. No measured shift was compared for Tc.", "limits": "There is no silicon channel, gate metal or fixed charge, and the layer was put at the interface by hand. The potentials have no explicit long-range electrostatics. PET-MAD's energies favour large dipoles more than r²SCAN's do, so it probably exaggerates differences between layers. The slab's free faces can set its gap. The melt's height is fixed by an assumed volume for each oxide, which the added thickness mostly repeats.", "note": "This is one small glass. Its step scatters from glass to glass by 0.6 to 1.2 V, depending on the layer, so only the mean of many is a prediction. A state's shares are as the DFT code divides it among the atoms, and another division would give other shares.", "zero_of_the_shifts": "The blank only adds HfO₂ to HfO₂, which should shift nothing, yet its vacuum step lies 0.41 ± 0.05 V from that of the stack with no layer, for an unknown cause. So the zero of these shifts is unsure by about that much, and those from the blank were mostly more negative than the measured ones.", "r2SCAN": {"vacuum_step_hafnia_less_silica_eV": -2.23, "slab_gap_eV": 0.258, "highest_filled_state_shares": {"O": 0.93, "Si": 0.06, "Hf": 0.0, "Tc": 0.0, "Na": 0.01}, "lowest_empty_state_shares": {"O": 0.47, "Si": 0.0, "Hf": 0.03, "Tc": 0.5, "Na": 0.0}, "threshold_shift_V": 0.159, "largest_force_left_eV_per_angstrom": 2.248, "dopants": {"Na": {"effective_coordination_number": 3.79, "oxygen_bond_angstrom": 2.395, "share_of_its_oxygens_on_Si": 0.3, "share_of_its_oxygens_on_Hf": 0.22}, "Tc": {"effective_coordination_number": 4.09, "oxygen_bond_angstrom": 1.744, "share_of_its_oxygens_on_Si": 0.0, "share_of_its_oxygens_on_Hf": 0.38}}, "Si_O_Si_bridges": 47, "oxygens_on_one_Si": 2, "O_O_bonds": 0}, "structure_from_the_learned_potentials": {"cell_angstrom": [10.5, 10.5, 32.0], "elements": "O O O Si O O Si Si O O O O O O Si O O Si Si O O O Si O O Si Si Si Si O O O Si Si O O O O O O O O O Si O Si O O O O O O Si Si Si O Si O Si O Si O O Si O Si Si O O O O O O O Hf Hf O O O Hf O O O Hf O Hf Hf O O O O Hf O Hf O O Hf O Hf O Hf O O Hf O Hf O O O O O O Hf O O O O Hf Hf Hf O O O O O Hf O Hf O O O Hf Hf Hf O O Hf O Hf O O O O O O O O O O Tc Na O O O Na O O Tc O O O Tc O O O Tc O O O Na Na Na O O O Tc O O Tc Na", "tags": "010101000100110001111001111100000010100001110011001100111000000011110011212111122111122221111111211112222122122221112211222111121211211221221121111111111111111111111111111111111111", "positions_angstrom": [[1.491, 1.993, 8.681], [2.154, 4.216, 10.02], [9.067, 2.102, 5.175], [5.163, 8.164, 11.638], [9.126, 8.83, 7.332], [2.549, 5.838, 12.002], [10.117, 4.784, 8.056], [3.852, 3.66, 6.344], [1.049, 8.034, 7.399], [4.957, 8.508, 10.045], [8.272, 7.332, 5.332], [5.706, 0.946, 7.902], [7.336, 2.192, 9.58], [0.352, 10.109, 8.969], [5.2, 6.271, 6.958], [8.322, 10.027, 5.137], [3.523, 3.583, 7.904], [0.713, 1.0, 9.728], [1.967, 4.364, 11.635], [0.392, 4.353, 12.026], [8.847, 8.953, 11.585], [2.605, 4.09, 5.431], [10.39, 8.672, 8.335], [1.656, 0.866, 11.035], [9.161, 6.296, 11.581], [8.41, 2.136, 10.816], [7.562, 9.932, 11.314], [9.591, 4.779, 11.197], [1.323, 4.971, 5.806], [8.034, 4.657, 5.528], [4.728, 7.453, 5.952], [4.507, 6.543, 8.406], [7.152, 0.854, 8.653], [3.943, 8.838, 6.248], [2.548, 7.528, 9.934], [4.949, 4.838, 6.254], [9.949, 4.741, 9.623], [9.481, 3.463, 7.352], [6.614, 1.457, 5.456], [8.233, 0.871, 7.434], [0.058, 4.29, 5.066], [7.36, 10.104, 9.675], [2.67, 3.087, 12.307], [3.861, 7.889, 9.059], [1.112, 4.947, 7.434], [1.286, 8.006, 5.787], [9.846, 1.738, 10.206], [3.727, 2.149, 10.14], [4.82, 10.1, 5.822], [6.773, 6.34, 7.219], [8.412, 3.659, 11.441], [10.027, 7.72, 9.578], [9.26, 3.594, 5.735], [5.319, 1.043, 6.311], [2.728, 2.966, 9.149], [3.58, 8.257, 12.26], [3.059, 1.612, 11.592], [9.29, 6.03, 7.417], [9.034, 8.709, 5.708], [0.013, 8.662, 5.058], [8.076, 6.075, 6.336], [2.578, 8.879, 5.398], [1.52, 6.485, 5.309], [8.101, 0.973, 5.811], [6.259, 9.329, 12.058], [2.371, 7.4, 11.56], [9.843, 7.74, 11.191], [0.831, 7.871, 11.879], [3.565, 8.89, 7.827], [4.25, 2.17, 5.915], [3.897, 0.718, 12.526], [7.922, 0.954, 11.827], [6.82, 5.375, 26.235], [7.508, 7.471, 18.686], [4.107, 5.612, 26.335], [4.344, 9.342, 22.408], [8.01, 7.165, 15.195], [3.268, 9.469, 24.208], [4.187, 6.571, 18.365], [4.224, 1.709, 26.374], [8.131, 0.26, 26.377], [1.794, 6.664, 19.968], [5.714, 4.181, 22.726], [8.931, 8.802, 22.432], [9.048, 0.222, 21.708], [6.889, 7.302, 25.549], [1.325, 3.568, 24.766], [5.186, 7.325, 26.768], [10.405, 3.492, 26.354], [6.123, 10.483, 22.797], [5.88, 1.684, 19.399], [2.776, 5.283, 19.068], [0.313, 9.788, 19.4], [0.939, 0.044, 21.131], [8.217, 1.347, 24.034], [8.173, 3.92, 23.424], [9.482, 9.082, 26.17], [3.709, 2.66, 18.486], [1.234, 7.542, 21.628], [2.198, 0.877, 22.811], [9.166, 2.194, 22.407], [7.948, 8.06, 26.942], [8.234, 6.185, 24.404], [9.098, 5.112, 25.929], [5.615, 1.959, 24.942], [2.364, 2.63, 21.666], [2.638, 2.118, 25.293], [4.818, 5.399, 24.52], [2.529, 9.04, 21.34], [2.253, 5.024, 25.772], [2.902, 0.001, 26.534], [8.407, 9.016, 24.46], [6.309, 3.88, 24.787], [0.372, 1.988, 21.317], [2.254, 6.631, 23.166], [4.07, 0.044, 17.946], [10.181, 6.772, 26.415], [4.097, 8.939, 26.004], [5.95, 6.219, 19.017], [6.87, 0.278, 20.785], [4.555, 3.659, 26.849], [5.415, 0.02, 26.495], [7.942, 3.299, 25.833], [0.368, 6.17, 14.984], [9.828, 7.818, 20.797], [5.886, 3.453, 20.833], [4.768, 7.423, 22.281], [9.309, 1.804, 25.712], [7.519, 8.833, 20.993], [0.13, 0.354, 26.322], [10.076, 6.974, 23.029], [4.078, 5.602, 22.578], [6.751, 0.119, 24.869], [8.98, 8.897, 19.28], [4.886, 10.192, 20.557], [2.801, 7.352, 26.23], [1.611, 0.222, 24.801], [0.397, 9.306, 22.645], [1.217, 6.83, 25.023], [5.722, 8.773, 24.601], [0.162, 1.948, 24.127], [10.477, 5.064, 24.388], [0.759, 8.798, 25.138], [2.521, 0.933, 20.032], [4.274, 2.345, 21.16], [9.091, 10.241, 15.228], [5.744, 3.821, 14.156], [1.299, 10.326, 16.083], [2.562, 3.996, 23.109], [5.351, 3.065, 15.647], [3.17, 10.404, 14.366], [9.311, 8.161, 17.328], [5.702, 6.716, 11.961], [1.732, 5.207, 17.293], [7.558, 0.452, 16.859], [7.905, 0.022, 19.039], [0.38, 1.595, 14.168], [1.884, 6.008, 15.698], [6.726, 4.444, 19.296], [2.04, 3.871, 20.185], [9.862, 1.836, 16.788], [10.43, 0.756, 15.567], [4.52, 5.187, 20.584], [6.812, 2.535, 16.43], [4.337, 1.713, 15.429], [8.957, 5.486, 22.721], [6.527, 6.114, 17.006], [7.488, 2.281, 21.297], [9.927, 4.329, 21.825], [5.95, 6.123, 14.076], [2.122, 8.886, 18.011], [5.774, 4.807, 10.896], [9.131, 5.404, 17.038], [4.587, 4.214, 16.635], [2.86, 5.095, 14.67], [8.207, 6.806, 16.84], [2.568, 7.563, 15.901], [7.775, 6.064, 21.672], [4.108, 1.167, 19.216], [8.376, 3.356, 17.951]]}, "structure_after_r2SCAN": {"cell_angstrom": [10.5, 10.5, 32.0], "elements": "O O O Si O O Si Si O O O O O O Si O O Si Si O O O Si O O Si Si Si Si O O O Si Si O O O O O O O O O Si O Si O O O O O O Si Si Si O Si O Si O Si O O Si O Si Si O O O O O O O Hf Hf O O O Hf O O O Hf O Hf Hf O O O O Hf O Hf O O Hf O Hf O Hf O O Hf O Hf O O O O O O Hf O O O O Hf Hf Hf O O O O O Hf O Hf O O O Hf Hf Hf O O Hf O Hf O O O O O O O O O O Tc Na O O O Na O O Tc O O O Tc O O O Tc O O O Na Na Na O O O Tc O O Tc Na", "tags": "010101000100110001111001111100000010100001110011001100111000000011110011212111122111122221111111211112222122122221112211222111121211211221221121111111111111111111111111111111111111", "positions_angstrom": [[1.491, 1.993, 8.681], [2.097, 4.211, 9.987], [9.067, 2.102, 5.175], [5.198, 8.104, 11.574], [9.126, 8.83, 7.332], [2.674, 5.813, 11.903], [10.117, 4.784, 8.056], [3.852, 3.66, 6.344], [1.049, 8.034, 7.399], [4.956, 8.549, 10.024], [8.272, 7.332, 5.332], [5.706, 0.946, 7.902], [7.367, 2.169, 9.602], [0.378, 10.09, 8.996], [5.2, 6.271, 6.958], [8.322, 10.027, 5.137], [3.523, 3.583, 7.904], [0.742, 0.985, 9.738], [1.957, 4.39, 11.594], [0.41, 4.444, 12.046], [8.872, 8.936, 11.589], [2.605, 4.09, 5.431], [10.39, 8.672, 8.335], [1.725, 0.878, 11.027], [9.12, 6.284, 11.588], [8.434, 2.095, 10.837], [7.575, 9.899, 11.299], [9.586, 4.77, 11.191], [1.323, 4.971, 5.806], [8.034, 4.657, 5.528], [4.728, 7.453, 5.952], [4.507, 6.543, 8.406], [7.152, 0.854, 8.653], [3.943, 8.838, 6.248], [2.561, 7.554, 9.929], [4.949, 4.838, 6.254], [9.941, 4.733, 9.627], [9.481, 3.463, 7.352], [6.614, 1.457, 5.456], [8.233, 0.871, 7.434], [0.058, 4.29, 5.066], [7.364, 10.089, 9.672], [2.707, 3.146, 12.285], [3.874, 7.891, 9.044], [1.112, 4.947, 7.434], [1.286, 8.006, 5.787], [9.876, 1.693, 10.248], [3.751, 2.232, 10.14], [4.82, 10.1, 5.822], [6.773, 6.34, 7.219], [8.489, 3.598, 11.492], [10.035, 7.706, 9.577], [9.26, 3.594, 5.735], [5.319, 1.043, 6.311], [2.714, 2.978, 9.128], [3.624, 8.238, 12.252], [3.1, 1.658, 11.578], [9.29, 6.03, 7.417], [9.034, 8.709, 5.708], [0.013, 8.662, 5.058], [8.076, 6.075, 6.336], [2.578, 8.879, 5.398], [1.52, 6.485, 5.309], [8.101, 0.973, 5.811], [6.296, 9.247, 12.07], [2.4, 7.385, 11.542], [9.854, 7.713, 11.183], [0.847, 7.797, 11.872], [3.565, 8.89, 7.827], [4.25, 2.17, 5.915], [4.023, 0.848, 12.499], [7.922, 0.912, 11.849], [7.311, 5.036, 25.628], [8.32, 7.002, 17.692], [4.599, 5.273, 25.728], [4.887, 9.029, 21.792], [9.489, 7.172, 14.445], [3.778, 9.191, 23.588], [5.0, 6.234, 17.866], [4.715, 1.37, 25.767], [8.623, -0.079, 25.77], [2.558, 6.243, 19.676], [6.388, 3.843, 22.163], [9.462, 8.425, 21.828], [9.535, -0.154, 21.121], [7.38, 6.963, 24.942], [1.817, 3.229, 24.159], [5.677, 6.986, 26.161], [10.896, 3.153, 25.747], [6.689, 10.105, 22.174], [6.484, 1.372, 18.758], [3.507, 4.961, 18.652], [0.726, 9.621, 18.852], [1.474, -0.208, 20.554], [8.676, 1.033, 23.455], [9.024, 3.605, 22.602], [9.973, 8.743, 25.563], [4.332, 2.38, 17.848], [1.835, 7.276, 21.132], [2.714, 0.666, 22.171], [9.66, 1.709, 21.813], [8.439, 7.721, 26.334], [8.726, 5.846, 23.797], [9.589, 4.773, 25.322], [6.106, 1.62, 24.334], [2.93, 2.37, 20.966], [3.129, 1.779, 24.686], [5.309, 5.06, 23.913], [3.04, 8.802, 20.762], [2.745, 4.685, 25.165], [3.394, -0.338, 25.927], [8.898, 8.676, 23.853], [6.801, 3.541, 24.18], [0.851, 1.782, 20.754], [2.82, 6.341, 22.662], [4.642, -0.259, 17.353], [10.672, 6.433, 25.808], [4.588, 8.6, 25.397], [6.819, 5.569, 17.513], [7.401, -0.092, 20.123], [5.046, 3.32, 26.242], [5.907, -0.32, 25.888], [8.434, 2.96, 25.226], [1.951, 6.305, 14.362], [10.474, 7.508, 20.234], [6.461, 3.147, 20.213], [5.261, 7.118, 21.682], [9.8, 1.465, 25.104], [8.105, 8.453, 20.333], [0.621, 0.015, 25.715], [10.699, 6.776, 22.595], [4.591, 5.3, 21.995], [7.243, -0.22, 24.262], [9.539, 8.497, 18.658], [5.422, 9.888, 19.937], [3.292, 7.013, 25.623], [2.102, -0.117, 24.194], [0.913, 9.092, 22.104], [1.708, 6.49, 24.416], [6.213, 8.434, 23.994], [0.643, 1.601, 23.542], [10.977, 4.73, 23.755], [1.25, 8.459, 24.53], [3.033, 0.646, 19.368], [4.854, 1.975, 20.526], [9.354, 10.275, 15.289], [6.473, 3.718, 13.632], [1.701, 10.31, 15.262], [3.037, 3.698, 22.465], [6.512, 2.973, 15.169], [3.683, 9.908, 14.038], [10.482, 7.697, 16.895], [5.715, 6.638, 11.795], [2.748, 5.151, 16.72], [7.418, 0.198, 16.472], [8.386, -0.434, 18.379], [0.248, 1.639, 13.768], [3.221, 6.302, 15.453], [7.423, 4.119, 18.73], [2.521, 3.43, 19.365], [10.789, 1.854, 16.558], [10.759, 0.778, 15.2], [4.936, 4.61, 20.141], [8.111, 2.562, 15.649], [5.632, 1.513, 15.169], [9.704, 5.207, 22.09], [7.702, 5.79, 15.7], [8.032, 1.91, 20.688], [10.88, 4.655, 20.982], [7.104, 6.115, 13.474], [2.265, 9.416, 17.289], [5.098, 4.479, 11.362], [10.275, 5.091, 16.146], [5.921, 4.053, 16.414], [4.652, 5.852, 14.629], [9.425, 6.544, 16.001], [3.404, 7.933, 15.989], [8.464, 5.927, 21.207], [4.677, 0.89, 18.606], [9.47, 3.227, 17.652]]}, "run_times": ["melt and quench of 2 cells with the learned potential PET-MAD, 64 runs (180 atoms): 3,535 to 6,091 s each on 4 vCPUs (AMD EPYC).", "r²SCAN relaxation, 128 runs (180 atoms): 208 to 1,401 s each on 16 vCPUs (AMD EPYC, Intel Xeon).", "HSE06 single point (180 atoms): 2,008 s on 16 vCPUs (AMD EPYC)."]}